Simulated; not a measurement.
{"formula": "Ca3NbO6", "space_group": "P2_1/c", "property": "surface energy and work function", "of": {"face": "(0 0 1)", "terminations": ["half a plane of O, with O at 0.20 Å and CaNb at 0.64 Å beneath it as cut", "half a plane of O, with O at 1.18 Å and Ca at 1.27 Å beneath it as cut"]}, "method": {"name": "r²SCAN on a slab", "program": "dft", "known_error": "In our r²SCAN tests on four faces of Fe and Ni, work functions were 0.25 to 1.0 eV too low, and Fe's mean surface energy matched measurement; other magnets' are untested."}, "notes": ["The slab was started in the crystal's magnetic order, and no other was tried at the face.", "The surface stress is rough: in our test on one face of a metal, it went from 0.8 to 1.9 N/m with the mesh and the thickness.", "The cut leaves half of one plane on each side, and a face that ends in a whole plane can have very different values.", "The slab's two sides differ, so its energy and stress are their means, and any pair of numbers is in the order of the terminations.", "The slab is bare and stoichiometric. A learned potential (PET-OMat) chose its cut and starting positions, from which r²SCAN relaxed it, with its middle held. A reconstruction may have been missed, and no other thickness was tried.", "The remaining notes are on the crystal's structure and ground state.", "r²SCAN can give a metal moments that are too large, or that the real one lacks, and can choose the wrong order."], "caution": "Some of these results are doubtful; see the notes after them.", "values": {"mean_surface_energy_J_per_m2": 0.53, "work_function_eV": [5.65, 4.76], "mean_tensile_surface_stress_averaged_over_directions_N_per_m": 0.7, "outer_atoms_move_out_from_slab_middle_A": [{"O": -0.09}, {"O": -0.66}]}, "structure": {"cell": {"a": 5.61, "b": 5.891, "c": 9.712, "beta": 124.28}, "sites": [["Ca", "2a", 0, 0, 0], ["Ca", "4e", 0.2161, 0.0605, 0.7385], ["Nb", "2d", 0.5, 0, 0.5], ["O", "4e", 0.1607, 0.1816, 0.4445], ["O", "4e", 0.2451, 0.7241, 0.4197], ["O", "4e", 0.4016, 0.0616, 0.2724]], "relaxed_in": "r²SCAN", "starting_structure": "a calculated one from the Materials Project", "slab": {"atoms": 80, "thickness_A": 16.0, "surface_cell": {"a": 5.89, "b": 11.22, "gamma": 90.0}}}, "ground_state": {"method": "r²SCAN", "program": "dft", "energy_above_hull_meV_per_atom": 104, "magnetic_order": "ferromagnetic", "kind_of_order_is_decided_in_this_method": false}, "notes_on_the_results": {"notes": ["Relaxing forms new O–O bonds of 1.34 Å.", "It moves O atoms by up to 1.4 Å, so the values are of a face that has rearranged, and may no longer end as it was cut.", "The cut breaks 16.6 Ca–O (2.33 to 2.79 Å) and 4.5 Nb–O (1.99 to 2.01 Å) bonds per nm², besides 4.5 Ca–O (3.13 Å) contacts, for the two new faces together.", "The remaining notes are on the crystal's structure and ground state.", "The magnetic order is undecided, since the lowest states are too close to rank with confidence.", "The crystal's carriers and moments are those of holes in its anions' p bands. A functional without exact exchange spreads such holes too far, and so can a hybrid on the same symmetric structure. A real crystal would probably trap them, on single anions or in bonds between two, and not be a magnetic metal."]}, "run_times": {"this_property": ["The learned potential PET-OMat, first guess at the structure, which DFT may not use (20 atoms): 10 s on 4 vCPUs (AMD EPYC).", "The learned potential PET-OMat, screening and relaxations of candidate slabs, 4 runs (at most 96 atoms): from 86 s (1 face) to 11 min (14 faces) on 16 vCPUs, summing to 19 min.", "r²SCAN relaxation in a fixed cell, 5 runs (spin-polarised, cell with vacuum): from 89 s (40 atoms, 35 k-points, 6 steps) to 20 min (80 atoms, 28 k-points, 21 steps) on 16 vCPUs (AMD EPYC), summing to 30 min.", "r²SCAN single point, 8 runs: from 22 s (20 atoms, 770 k-points) to 15 min (80 atoms, 50 k-points, spin-polarised, cell with vacuum) on 16 vCPUs (AMD EPYC), summing to 30 min.", "r²SCAN single point with band energies (40 atoms, 70 k-points, bands at 29 k-points, cell with vacuum): 3.0 min on 16 vCPUs (AMD EPYC).", "Together these used 22 vCPU-hours.", "These runs were for 4 cuts of its faces together."]}}